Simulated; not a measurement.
{"formula": "Sc2Ga3", "space_group": "Cmcm", "property": "orbital make-up of the electronic states", "method": {"name": "r²SCAN, with Löwdin's projections of the states", "program": "our DFT code", "known_error": "In our tests on 61 crystals, our DFT code and VASP agreed within 0.05 eV on a centre and 1 point on a share nine times in ten, but another choice of orbitals often changes a share by 10 to 60% of itself, and typically moves a centre by 0.1 eV, or by 0.3 for an early metal's d and 0.7 for a metal's p."}, "notes": ["Our DFT code projects the states on free atoms' orbitals, made orthogonal by Löwdin's method, and our own script averages over energy, so counts and shares are approximate.", "A shell's centre is the mean energy of the middle 80% of its filled states, over all its element's atoms, and its marks are the means around their 10% and 90% points. Its count includes its share of the bonds, so a formally empty shell has one too.", "Energies are from the Fermi level, and states are counted down to −17 eV. A shell may have gaps between its marks, so its centre is a mean and needn't be a level. Weight in a distant band can pull a mark far out, and the centre too.", "Densities of states are of both spins, and are converged to about 5%, except beside narrow peaks and in dips. Those at the Fermi level are averaged over about 0.1 eV, so beside a steep edge they take in its tail.", "The rest of the states lies in shells that aren't named, such as most elements' outer s, or in no orbital, as between the atoms. Most metals' empty p shells aren't projected on, so their neighbours' counts and shares take in part of that weight.", "The d shell of Sc is wide enough to take in part of the neighbours' states, so its weight in the filled states and at the Fermi level can be too high.", "The remaining notes are on the crystal's structure and ground state.", "r²SCAN can give a metal moments that are too large, or that the real one lacks, and can choose the wrong order."], "caution": "The crystal's structure or ground state is in some doubt; see the notes after the results.", "structure": {"cell": {"a": 3.424, "b": 25.554, "c": 4.181}, "sites": [["Sc", "4c", 0, 0.0731, 0.25], ["Sc", "4c", 0, 0.7888, 0.25], ["Ga", "4c", 0, 0.3797, 0.25], ["Ga", "4c", 0, 0.4756, 0.25], ["Ga", "4c", 0, 0.6758, 0.25]], "relaxed_in": "r²SCAN", "starting_structure": "a calculated one from the Alexandria database"}, "values": {"filled_shells": {"Sc 3d": {"electrons_per_atom": 1.9, "centre_eV": -1.71, "lower_mark_eV": -5.8, "upper_mark_eV": -0.2}, "Ga 4s": {"electrons_per_atom": 1.0, "centre_eV": -7.22, "lower_mark_eV": -9.8, "upper_mark_eV": -3.3}, "Ga 4p": {"electrons_per_atom": 2.4, "centre_eV": -3.28, "lower_mark_eV": -7.8, "upper_mark_eV": -0.9}}, "states_at_the_fermi_level_per_eV_per_atom": 0.45, "mean_states_per_eV_per_atom_in_ranges_from_the_fermi_level": {"−1.5 to 0 eV": 0.47, "−0.3 to 0 eV": 0.46, "0 to 0.3 eV": 0.44, "0 to 1.5 eV": 0.51}, "shares_at_the_fermi_level_percent": {"Sc 3d": 68, "Ga 4p": 25, "Ga 4s": 2, "the rest": 4}, "states_at_the_fermi_level_per_eV_per_atom_of_its_element": {"Sc 3d": 0.77, "Ga 4s": 0.018, "Ga 4p": 0.19}}, "ground_state": {"method": "r²SCAN", "program": "our DFT code", "energy_above_hull_meV_per_atom": 29, "magnetic_order": "ferromagnetic"}, "notes_on_the_results": {"notes": ["Within 1.5 eV of the Fermi level the density of states, per eV and atom and averaged over about 0.1 eV, is highest (0.70) at +0.40 eV. Within 1.5 eV of the Fermi level it is lowest (0.38) at the lower end of that range.", "The remaining notes are on the crystal's structure and ground state.", "Another structure of this formula, one from OQMD in space group Fdd2, lies 11 meV per atom below the crystal."]}, "run_times": {"this_property": ["Our DFT code, r²SCAN single point with density of states (10 atoms, 1,089 k-points, 5,776-point k-mesh for the density of states, spin-polarised): 3.6 min on 16 vCPUs (Intel Xeon)."]}}